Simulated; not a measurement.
{"formula": "RbPbI3", "space_group": "Pnma", "property": "phonon spectrum", "method": {"name": "harmonic phonons by finite displacements in r²SCAN+rVV10", "program": "The DFT code for the forces and phonopy 4.13 for the interpolation, with our own scripts for the force constants and sums", "known_error": "In our tests of r²SCAN on insulators without moments, the highest optical frequency at Γ, without any longitudinal shift, was typically 1.3% from the measured one (91 crystals) and the entropy at 298 K 1.2% (62), with nine in ten within about 6 and 4%, but one soft polar mode was 30% too low."}, "notes": ["The force constants are from frozen waves at 8 distinct wavevectors, on a superlattice that is at least 9 Å across.", "The LO–TO splitting is from Born charges and ε∞ found by perturbation theory with r²SCAN.", "The optical frequencies at Γ are without the shift of the longitudinal modes.", "On a superlattice under 10 Å across the displacements may be off by 5% or more, since it has few of the long waves on which they rest.", "The sums over the modes are given whether or not the crystal survives to each temperature, and leave out anharmonicity and thermal expansion.", "An instability between the calculated wavevectors could be missed, as could a weak one to a uniform strain.", "The Debye temperature is that of a Debye spectrum with the same mean frequency, and can lie far from the usual one, which rests on the sound waves.", "The dispersion's lines are in the reciprocal axes of the conventional cell, and run from Γ up to the wave that doubles the primitive cell. A point with * is interpolated, which is least sure for the lowest branches, and can make a real mode imaginary. At ζ = 0 the longitudinal modes have their shift for that direction. On a superlattice under 10 Å across, a low mode with * can be off by half or more, as one was in our test of HfVGe.", "Wavevectors q are in the reciprocal axes of the conventional cell.", "The vibrations are calculated without spin–orbit coupling, which can shift them with such heavy atoms.", "The remaining notes are on the crystal's structure and ground state.", "Without spin–orbit coupling, the gap in r²SCAN+rVV10 of a halide of Tl or Pb is typically about 10% too narrow.", "With spin–orbit coupling a gap in r²SCAN+rVV10 is usually too narrow, so it needn't be nearer the real one than the gap without."], "caution": "The crystal's structure or ground state is in some doubt; see the notes after the results.", "values": {"has_imaginary_modes": false, "highest_frequency_cm-1": 124, "optical_frequencies_at_gamma_cm-1": [16, 19, 20, 24, 25, 28, 30, 31, 32, 36, 36, 37, 37, 39, 41, 46, 46, 46, 50, 50, 52, 53, 54, 58, 58, 59, 61, 61, 63, 64, 64, 65, 66, 66, 67, 67, 68, 72, 74, 76, 80, 81, 81, 85, 86, 88, 88, 89, 93, 93, 100, 103, 103, 105, 109, 119, 123], "highest_longitudinal_frequency_at_gamma_cm-1": 124, "frequencies_at_zone_boundary_cm-1": {"q = (0, 0, 1/2)": [10, 10, 12, 12, 20, 20, 22, 22, 30, 30, 30, 30, 34, 34, 37, 37, 40, 40, 46, 46, 50, 50, 50, 50, 53, 53, 58, 58, 60, 60, 62, 62, 64, 64, 65, 65, 68, 68, 69, 69, 73, 73, 81, 81, 81, 81, 86, 86, 89, 89, 90, 90, 98, 98, 103, 103, 115, 115, 124, 124], "q = (1/2, 0, 0)": [16, 16, 21, 21, 23, 23, 26, 26, 28, 28, 30, 30, 36, 36, 37, 37, 40, 40, 41, 41, 44, 44, 49, 49, 58, 58, 59, 59, 61, 61, 62, 62, 64, 64, 66, 66, 66, 66, 68, 68, 72, 72, 78, 78, 84, 84, 87, 87, 89, 89, 91, 91, 94, 94, 107, 107, 112, 112, 120, 120], "q = (1/2, 0, 1/2)": [17, 17, 18, 18, 24, 24, 25, 25, 29, 29, 32, 32, 36, 36, 38, 38, 39, 39, 41, 41, 45, 45, 48, 48, 58, 58, 60, 60, 61, 61, 61, 61, 65, 65, 65, 65, 67, 67, 68, 68, 72, 72, 78, 78, 84, 84, 87, 87, 89, 89, 92, 92, 94, 94, 103, 103, 117, 117, 118, 118], "q = (0, 1/2, 0)": [21, 21, 24, 24, 32, 32, 34, 34, 35, 35, 39, 39, 40, 40, 46, 46, 46, 46, 48, 48, 49, 49, 50, 50, 50, 50, 55, 55, 59, 59, 63, 63, 64, 64, 67, 67, 68, 68, 71, 71, 74, 74, 76, 76, 80, 80, 80, 80, 88, 88, 90, 90, 96, 96, 98, 98, 108, 108, 108, 108], "q = (0, 1/2, 1/2)": [21, 21, 25, 25, 31, 31, 35, 35, 35, 35, 37, 37, 42, 42, 44, 44, 47, 47, 48, 48, 49, 49, 49, 49, 51, 51, 54, 54, 59, 59, 63, 63, 64, 64, 68, 68, 68, 68, 70, 70, 73, 73, 77, 77, 79, 79, 80, 80, 89, 89, 89, 89, 96, 96, 98, 98, 108, 108, 108, 108], "q = (1/2, 1/2, 1/2)": [27, 27, 27, 27, 35, 35, 35, 35, 37, 37, 37, 37, 42, 42, 42, 42, 46, 46, 46, 46, 49, 49, 49, 49, 55, 55, 55, 55, 61, 61, 61, 61, 64, 64, 64, 64, 69, 69, 69, 69, 73, 73, 73, 73, 81, 81, 81, 81, 89, 89, 89, 89, 97, 97, 97, 97, 108, 108, 108, 108], "q = (1/2, 1/2, 0)": [28, 28, 28, 28, 35, 35, 35, 35, 36, 36, 36, 36, 42, 42, 42, 42, 46, 46, 46, 46, 49, 49, 49, 49, 54, 54, 54, 54, 60, 60, 60, 60, 65, 65, 65, 65, 71, 71, 71, 71, 72, 72, 72, 72, 80, 80, 80, 80, 89, 89, 89, 89, 97, 97, 97, 97, 108, 108, 108, 108]}, "dispersion_cm-1": {"(ζ, 0, 0)": {"ζ = 0": [0, 0, 0, 16, 19, 20, 24, 27, 28, 30, 31, 32, 36, 37, 37, 37, 39, 41, 46, 46, 46, 50, 50, 52, 53, 54, 57, 58, 59, 61, 61, 63, 64, 64, 65, 66, 66, 67, 68, 70, 71, 74, 80, 81, 81, 81, 85, 86, 88, 89, 91, 93, 100, 103, 103, 105, 109, 113, 119, 123], "ζ = 1/4*": [9, 13, 15, 16, 20, 22, 25, 28, 28, 29, 31, 31, 33, 35, 37, 37, 40, 42, 43, 43, 43, 48, 49, 52, 54, 57, 58, 58, 59, 61, 63, 63, 64, 65, 65, 66, 66, 67, 68, 69, 71, 74, 79, 80, 82, 83, 86, 86, 89, 89, 91, 92, 93, 100, 105, 108, 109, 113, 119, 122], "ζ = 1/2": [16, 16, 21, 21, 23, 23, 26, 26, 28, 28, 30, 30, 36, 36, 37, 37, 40, 40, 41, 41, 44, 44, 49, 49, 58, 58, 59, 59, 61, 61, 62, 62, 64, 64, 66, 66, 66, 66, 68, 68, 72, 72, 78, 78, 84, 84, 87, 87, 89, 89, 91, 91, 94, 94, 107, 107, 112, 112, 120, 120]}, "(0, ζ, 0)": {"ζ = 0": [0, 0, 0, 16, 19, 20, 24, 25, 28, 30, 31, 32, 36, 36, 37, 37, 39, 41, 46, 46, 46, 50, 50, 52, 53, 54, 57, 58, 61, 61, 62, 63, 64, 65, 66, 66, 67, 67, 68, 71, 74, 76, 80, 80, 81, 85, 86, 88, 88, 89, 93, 93, 100, 103, 103, 105, 109, 112, 119, 123], "ζ = 1/4*": [22, 25, 28, 28, 30, 31, 35, 35, 35, 36, 37, 38, 38, 39, 40, 43, 44, 44, 44, 47, 47, 48, 48, 50, 55, 59, 59, 60, 61, 62, 62, 62, 64, 64, 66, 66, 67, 68, 70, 72, 72, 75, 77, 78, 81, 81, 83, 84, 87, 87, 88, 91, 92, 93, 97, 105, 107, 110, 113, 115], "ζ = 1/2": [21, 21, 24, 24, 32, 32, 34, 34, 35, 35, 39, 39, 40, 40, 46, 46, 46, 46, 48, 48, 49, 49, 50, 50, 50, 50, 55, 55, 59, 59, 63, 63, 64, 64, 67, 67, 68, 68, 71, 71, 74, 74, 76, 76, 80, 80, 80, 80, 88, 88, 90, 90, 96, 96, 98, 98, 108, 108, 108, 108]}, "(0, 0, ζ)": {"ζ = 0": [0, 0, 0, 16, 19, 20, 24, 25, 28, 30, 31, 32, 36, 36, 37, 37, 39, 41, 46, 46, 46, 50, 50, 52, 54, 54, 57, 59, 59, 61, 61, 63, 64, 64, 66, 66, 67, 67, 68, 69, 71, 74, 76, 81, 81, 83, 85, 86, 88, 89, 90, 93, 93, 103, 103, 103, 109, 119, 123, 124], "ζ = 1/4*": [5, 6, 11, 14, 18, 19, 23, 26, 29, 30, 31, 33, 33, 35, 37, 38, 38, 41, 46, 46, 47, 50, 50, 52, 53, 53, 57, 59, 59, 60, 61, 63, 64, 64, 65, 65, 67, 68, 69, 69, 72, 74, 78, 81, 81, 82, 85, 85, 88, 89, 90, 91, 95, 101, 103, 103, 111, 118, 123, 124], "ζ = 1/2": [10, 10, 12, 12, 20, 20, 22, 22, 30, 30, 30, 30, 34, 34, 37, 37, 40, 40, 46, 46, 50, 50, 50, 50, 53, 53, 58, 58, 60, 60, 62, 62, 64, 64, 65, 65, 68, 68, 69, 69, 73, 73, 81, 81, 81, 81, 86, 86, 89, 89, 90, 90, 98, 98, 103, 103, 115, 115, 124, 124]}}, "density_of_states": {"bin_width_cm-1": 10, "percent_of_modes": [0, 2, 8, 14, 15, 9, 17, 9, 12, 6, 5, 4, 0]}, "mean_frequency_cm-1": 62, "mean_frequency_by_element_cm-1": {"Rb": 57, "Pb": 60, "I": 64}, "debye_temperature_of_the_mean_frequency_K": 119, "widest_gap_cm-1": 0, "zero_point_energy_meV_per_atom": 11.5, "vibrational_free_energy_meV_per_atom": {"50 K": 8, "100 K": -4, "200 K": -46, "298 K": -100, "600 K": -310, "1000 K": -649}, "vibrational_entropy_J_per_K_mol_atoms": {"50 K": 16.2, "100 K": 31.1, "200 K": 47.7, "298 K": 57.5, "600 K": 74.9, "1000 K": 87.6}, "isochoric_heat_capacity_J_per_K_mol_atoms": {"50 K": 19.0, "100 K": 23.1, "200 K": 24.5, "298 K": 24.7, "600 K": 24.9, "1000 K": 24.9}, "isochoric_specific_heat_at_298_K_J_per_g_K": 0.184, "mean_on_site_force_constant_N_per_m": {"Rb": 18, "Pb": 56, "I": 36}, "rms_displacement_along_one_axis_at_298_K_Å": {"Rb": 0.195, "Pb": 0.152, "I": 0.166}, "rms_displacement_along_one_axis_at_0_K_Å": {"Rb": 0.062, "Pb": 0.042, "I": 0.051}, "rms_displacement_by_axis_at_298_K_Å": {"Rb": {"a": 0.218, "b": 0.176, "c": 0.188}, "Pb": {"a": 0.162, "b": 0.139, "c": 0.155}, "I": {"a": 0.169, "b": 0.157, "c": 0.173}}}, "structure": {"cell": {"a": 10.233, "b": 4.769, "c": 17.35}, "sites": [["Rb", "4c", 0.0866, 0.25, 0.1748], ["Pb", "4c", 0.3342, 0.25, 0.9412], ["I", "4c", 0.1917, 0.25, 0.7847], ["I", "4c", 0.3429, 0.25, 0.5104], ["I", "4c", 0.4722, 0.25, 0.1165]], "relaxed_in": "r²SCAN+rVV10", "starting_structure": "a calculated one from the Materials Project"}, "ground_state": {"method": "r²SCAN+rVV10", "program": "dft", "energy_above_hull_meV_per_atom": 0, "magnetic_order": "none"}, "notes_on_the_results": {"notes": ["The zone's boundary is listed only where a wave doubles the cell. The softest mode there has 57% of its kinetic energy on I, 29% on Pb and 14% on Rb, and moves the atoms mostly along a.", "The spectrum has no gap wider than 6 cm⁻¹.", "The remaining notes are on the crystal's structure and ground state.", "The ground state's band edges weren't searched for again with spin–orbit coupling, so its gap with that may be too wide."]}, "run_times": {"this_property": ["r²SCAN+rVV10 single point, 83 runs: from 17 s (20 atoms, 32 k-points) to 1.8 min (40 atoms, 16 k-points) on 16 vCPUs, summing to 55 min.", "r²SCAN DFPT permittivity and Born charges with their ground state (20 atoms, 20 k-points, further k-points of its own for the field's response): 63 s on 16 vCPUs (AMD EPYC).", "phonopy, phonon spectrum and thermal properties from given force constants (20 atoms): 3 s on 4 vCPUs (AMD EPYC).", "phonopy, phonon density of states from given force constants (20 atoms): 2 s on 4 vCPUs (AMD EPYC).", "phonopy, phonon dispersion from given force constants (20 atoms): 2 s on 4 vCPUs (AMD EPYC).", "Together these used 15 vCPU-hours."]}}